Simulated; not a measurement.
{"formula": "HgGa2S4", "space_group": "I-4", "property": "the band gap in LAK, TASK, mTASK or HLE17, semilocal stand-ins for a hybrid", "method": {"name": "a meta-GGA made for gaps, starting from the crystal as relaxed in r²SCAN", "program": "VASP 6.6.1", "settings": {"functional": "LAK"}, "run_in": "LAK", "in_general": "Each meta-GGA is self-consistent on the ground state's structure and magnetic order, without spin–orbit coupling. In our tests against measured gaps, mean errors for s–p semiconductors and wide-gap insulators were: TASK +0.1 and −0.5 eV, mTASK +0.4 and +0.5, LAK −0.2 and −2.4, HLE17 −0.3 and −1.7, and r²SCAN −0.6 and −2.5. All were low for oxides with empty d shells, and TASK averaged −0.7 in oxides and fluorides. VASP gives the levels, and our own scripts find the band edges. Any check in GPAW calls Libxc through a wrapper of our own for LAK and HLE17, and makes some of its PAW files afresh."}, "structure": {"cell": {"a": 5.588, "c": 10.26}, "sites": [["Hg", "2a", 0, 0, 0], ["Ga", "2b", 0, 0, 0.5], ["Ga", "2c", 0, 0.5, 0.25], ["S", "8g", 0.2306, 0.2269, 0.6365]], "relaxed_in": "r²SCAN", "starting_structure": "a measured one from the Crystallography Open Database"}, "values": {"band_gap_in_LAK_in_eV": 2.37, "excess_of_the_least_direct_gap_over_the_band_gap_in_LAK_in_eV": 0}, "notes_on_the_results": {"notes": ["Band gap in LAK, by VASP, on the structure that r²SCAN gave: 2.37 eV, direct, at Γ.", "Band gap in r²SCAN itself, by our DFT code in the ground state: 2.05 eV, direct, at Γ."]}, "run_times": {"this_calculation": ["VASP, LAK ground state and band-edge search (7 atoms, 4×4×4 k-mesh): 2.5 min on 16 vCPUs (AMD EPYC)."]}}